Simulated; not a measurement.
{"formula": "Rb3La3HfS8", "space_group": "R-3m", "property": "effective masses", "method": {"name": "r²SCAN+rVV10 without spin–orbit coupling or phonons, as the bare bands' conductivity masses, averaged over each edge's carriers at 300 K", "program": "The DFT code and BoltzTraP2 26.3.1", "known_error": "In our tests against HSE06 with spin–orbit coupling, r²SCAN's mean masses were 8% off for the electrons of 12 semiconductors and 13% off for the holes of nine, which were mostly too light."}, "notes": ["A carrier's mass is the harmonic mean over directions.", "The distance to the next band is the least at one k-point, among the states within 0.1 eV of the edge.", "Spin–orbit coupling splits a degenerate valence top, and can make the holes' density-of-states mass lighter.", "The remaining notes are on the crystal's structure and ground state.", "The gap in r²SCAN+rVV10 is typically 20 to 30% too narrow, by our tests."], "values": {"electron_mass_mₑ": 0.72, "electron_masses_by_direction_mₑ": {"in the ab plane": 0.55, "along c": 1.8}, "electron_density_of_states_mass_mₑ": 0.77, "effective_density_of_conduction_states_at_300_K_per_cm3": 1.7e+19, "conduction_bottom_at": "Γ", "distance_to_the_next_conduction_band_eV": 0.41, "hole_mass_mₑ": 1.8, "hole_masses_by_direction_mₑ": {"in the ab plane": 1.3, "along c": 7.8}, "hole_density_of_states_mass_mₑ": 3.5, "effective_density_of_valence_states_at_300_K_per_cm3": 1.7e+20, "valence_top_at": "Γ", "distance_to_the_next_valence_band_eV": 0.0}, "structure": {"cell": {"a": 8.309, "c": 23.145}, "sites": [["Rb", "9d", 0.5, 0, 0.5], ["La", "9e", 0.5, 0, 0], ["Hf", "3a", 0, 0, 0], ["S", "6c", 0, 0, 0.2659], ["S", "18h", 0.1501, 0.8499, 0.062]], "relaxed_in": "r²SCAN+rVV10", "starting_structure": "a calculated one from the Alexandria database"}, "ground_state": {"method": "r²SCAN+rVV10", "program": "dft", "energy_above_hull_meV_per_atom": 34, "magnetic_order": "none"}, "notes_on_the_results": {"notes": ["Two bands meet at the valence top, to within 5 meV."]}, "run_times": {"this_property": ["r²SCAN+rVV10 single point with band energies, 6 runs (15 atoms, 25 k-points): from 6 s (bands at 19 k-points) to 45 s (bands at 320 k-points) on 16 vCPUs (AMD EPYC), summing to 2.3 min.", "r²SCAN+rVV10 single point with band energies (15 atoms, 25 k-points, bands at 1 k-point): 8 s on 4 vCPUs (AMD EPYC).", "BoltzTraP2, band interpolation and Boltzmann transport (15 atoms, 9 bands, 405 irreducible k-points): 12 s on 4 vCPUs (AMD EPYC).", "Together these used 38 vCPU-minutes."]}}